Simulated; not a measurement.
{"formula": "MgTiRhPt", "space_group": "F-43m", "property": "orbital make-up of the electronic states", "method": {"name": "r²SCAN, with Löwdin's projections of the states", "program": "our DFT code", "known_error": "In our tests on 61 crystals, our DFT code and VASP agreed within 0.05 eV on a centre and 1 point on a share nine times in ten, but another choice of orbitals often changes a share by 10 to 60% of itself, and typically moves a centre by 0.1 eV, or by 0.3 for an early metal's d and 0.7 for a metal's p."}, "notes": ["Our DFT code projects the states on free atoms' orbitals, made orthogonal by Löwdin's method, and our own script averages over energy, so counts and shares are approximate.", "A shell's centre is the mean energy of the middle 80% of its filled states, over all its element's atoms, and its marks are the means around their 10% and 90% points. Its count includes its share of the bonds, so a formally empty shell has one too.", "Energies are from the Fermi level, and states are counted down to −12 eV, or −17 for Ti 3d. A shell may have gaps between its marks, so its centre is a mean and needn't be a level. Weight in a distant band can pull a mark far out, and the centre too.", "Densities of states are of both spins, and are converged to about 5%, except beside narrow peaks and in dips. Those at the Fermi level are averaged over about 0.1 eV, so beside a steep edge they take in its tail.", "The rest of the states lies in shells that aren't named, such as most elements' outer s, or in no orbital, as between the atoms. Most metals' empty p shells aren't projected on, so their neighbours' counts and shares take in part of that weight.", "These states are calculated without spin–orbit coupling, which would split Pt 5d."], "structure": {"cell": {"a": 6.218}, "sites": [["Mg", "4a", 0, 0, 0], ["Ti", "4b", 0.5, 0.5, 0.5], ["Rh", "4c", 0.25, 0.25, 0.25], ["Pt", "4d", 0.75, 0.75, 0.75]], "relaxed_in": "r²SCAN", "starting_structure": "a calculated one from the Alexandria database"}, "values": {"filled_shells": {"Ti 3d": {"electrons_per_atom": 2.8, "centre_eV": -2.94, "lower_mark_eV": -5.3, "upper_mark_eV": -0.5}, "Rh 4d": {"electrons_per_atom": 8.6, "centre_eV": -2.98, "lower_mark_eV": -5.0, "upper_mark_eV": -1.6}, "Pt 5d": {"electrons_per_atom": 9.1, "centre_eV": -4.36, "lower_mark_eV": -5.4, "upper_mark_eV": -2.4}}, "states_at_the_fermi_level_per_eV_per_atom": 0.74, "mean_states_per_eV_per_atom_in_ranges_from_the_fermi_level": {"−1.5 to 0 eV": 0.37, "−0.3 to 0 eV": 0.66, "0 to 0.3 eV": 0.8, "0 to 1.5 eV": 1.18}, "shares_at_the_fermi_level_percent": {"Rh 4d": 33, "Ti 3d": 32, "Pt 5d": 14, "the rest": 21}, "states_at_the_fermi_level_per_eV_per_atom_of_its_element": {"Ti 3d": 0.95, "Rh 4d": 0.98, "Pt 5d": 0.43}}, "ground_state": {"method": "r²SCAN", "program": "our DFT code", "energy_above_hull_meV_per_atom": 44, "magnetic_order": "none"}, "notes_on_the_results": {"notes": ["Within 1.5 eV of the Fermi level the density of states, per eV and atom and averaged over about 0.1 eV, is highest (2.32) at +1.30 eV. It stays above half of that from +1.07 to +1.48 eV. Within 1.5 eV of the Fermi level it is lowest (0.11) at −0.60 eV."]}, "run_times": {"this_property": ["Our DFT code, r²SCAN single point with density of states (4 atoms, 10×10×10 k-mesh, 18×18×18 k-mesh for the density of states): 15 s on 4 vCPUs (AMD EPYC)."]}}